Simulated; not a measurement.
{"formula": "Nd2O2Se", "space_group": "P-3m1", "property": "lattice thermal conductivity", "of": {"temperature_K": 300}, "method": {"name": "the phonons' Boltzmann equation with three-phonon, four-phonon and isotope scattering, and wave-like tunnelling between branches, on forces from r²SCAN", "program": "Our DFT code, phono3py 4.13 and FourPhonon 1.3, with our own scripts for the force constants", "known_error": "In our test of r²SCAN near 300 K on 44 crystals that are bonded in three dimensions, it lay typically 13% above single crystals' measured values and 50% above polycrystals', and one in ten was off by a factor of 2."}, "notes": ["The crystal is taken as perfectly ordered, and any mixing of its elements on one kind of site, as in a solid solution, would usually lower the conductivity, and greatly if their masses differ widely.", "The conductivity is a mean over directions, for the perfect lattice as it is at 0 K, whether or not that survives to this temperature.", "The force constants were fitted to the forces in 114 randomly displaced supercells, with Born charges found by perturbation theory in our DFT code with r²SCAN.", "The strongest bonds set the cubic forces' share, which says little of a loosely held atom.", "The carriers' medians are weighted by the heat that each mode carries, and that of the free path needn't be the product of the other two. These medians follow whichever modes still carry the heat, so more scattering can raise them.", "Branches are counted from the lowest at each wavevector.", "The phonons' mesh has 2,601 wavevectors, and a listed mode's share of the heat is that of all its equivalent wavevectors together. The modes nearest Γ also stand for the longer waves that the mesh misses, so their shares, and those of the lowest frequencies, depend on the mesh.", "Tunnelling between branches is in the conductivity, and is left out of the shares of the heat and of the medians.", "The grains' walls are taken to scatter every phonon. The values by axis within one grain have the bulk crystal's tunnelling.", "The 4f levels of Nd, which scatter phonons and hold heat in a real crystal, are left out.", "Wavevectors q are in the reciprocal axes of the conventional cell.", "Our tests of these vibrations against measurement had no crystal with a partly filled 4f shell in the core.", "The remaining notes are on the crystal's structure and ground state.", "Nd is calculated as trivalent, with its 4f electrons held in the core, so their moment and levels are left out. Its PAW file is pslibrary's, regenerated with an added f projector that was set by agreement with VASP.", "The gap in r²SCAN is usually too narrow, but the 4f levels that are left out, above all Pr's and Tb's, can really lie inside a wide gap, and make the real one narrower still."], "caution": "The crystal's structure or ground state is in some doubt; see the notes after the results.", "structure": {"cell": {"a": 4.005, "c": 7.042}, "sites": [["Nd", "2d", "1/3", "2/3", 0.2885], ["O", "2d", "1/3", "2/3", 0.6255], ["Se", "1a", 0, 0, 0]], "relaxed_in": "r²SCAN", "starting_structure": "a measured one from the Crystallography Open Database"}, "values": {"conductivity_W_per_m_K": 13, "conductivity_by_axis_W_per_m_K": {"a": 15, "b": 15, "c": 9.9}, "isotopically_pure_conductivity_W_per_m_K": 14, "conductivity_in_100_nm_grains_W_per_m_K": 8.1, "conductivity_by_axis_within_one_100_nm_grain_W_per_m_K": {"a": 9.2, "b": 9.2, "c": 5.8}, "frequency_below_which_heat_is_carried_in_100_nm_grains_cm-1": {"50%": 89, "90%": 141}, "percent_of_heat_by_the_lowest_three_branches_in_100_nm_grains": 74, "lattice_thermal_diffusivity_mm2_per_s": 7.0, "isochoric_heat_capacity_MJ_per_m3_K": 1.86, "heat_carriers": {"median_free_path_nm": 47, "median_speed_km_per_s": 2.4, "median_lifetime_ps": 20, "percent_of_heat_capacity_that_carries_half_the_heat": 3.3}, "frequency_below_which_heat_is_carried_cm-1": {"50%": 77, "90%": 128}, "percent_of_heat_by_frequency_cm-1": {"0 to 20": 2, "20 to 40": 17, "40 to 60": 15, "60 to 80": 18, "80 to 100": 20, "100 to 120": 13, "120 to 140": 7, "140 to 160": 3, "over 160": 4}, "percent_of_heat_by_branch": {"1": 31, "2": 26, "3": 25, "4": 7, "5": 4, "6": 1, "7 to 15": 5}, "modes_that_carry_the_most_heat": [{"branch": 3, "at": "q = (1/17, 0, 0)", "equivalent_wavevectors": 6, "frequency_cm-1": 29, "speed_km_per_s": 5.1, "lifetime_ps": 94, "percent_of_heat": 3.4}, {"branch": 2, "at": "q = (0, 1/17, 1/9)", "equivalent_wavevectors": 6, "frequency_cm-1": 22, "speed_km_per_s": 2.9, "lifetime_ps": 170, "percent_of_heat": 1.7}, {"branch": 1, "at": "q = (1/17, 0, 0)", "equivalent_wavevectors": 6, "frequency_cm-1": 15, "speed_km_per_s": 2.7, "lifetime_ps": 160, "percent_of_heat": 1.5}, {"branch": 1, "at": "q = (0, 1/17, 1/9)", "equivalent_wavevectors": 6, "frequency_cm-1": 22, "speed_km_per_s": 2.8, "lifetime_ps": 160, "percent_of_heat": 1.5}, {"branch": 3, "at": "q = (1/17, 0, 1/9)", "equivalent_wavevectors": 6, "frequency_cm-1": 40, "speed_km_per_s": 5.0, "lifetime_ps": 47, "percent_of_heat": 1.4}, {"branch": 1, "at": "q = (0, 2/17, 1/9)", "equivalent_wavevectors": 6, "frequency_cm-1": 33, "speed_km_per_s": 2.4, "lifetime_ps": 220, "percent_of_heat": 1.2}, {"branch": 2, "at": "q = (1/17, 0, 1/9)", "equivalent_wavevectors": 6, "frequency_cm-1": 23, "speed_km_per_s": 2.9, "lifetime_ps": 120, "percent_of_heat": 1.2}, {"branch": 3, "at": "q = (1/17, 1/17, 1/9)", "equivalent_wavevectors": 12, "frequency_cm-1": 57, "speed_km_per_s": 4.8, "lifetime_ps": 25, "percent_of_heat": 1.1}], "heat_capacity_weighted_anharmonic_linewidth_percent_of_frequency": 1.3, "cubic_forces_at_classical_thermal_displacements_percent_of_harmonic": 15, "four_phonon_percent_of_heat_carrying_phonons_scattering": 5, "tunnelling_percent_of_conductivity": 1}, "ground_state": {"method": "r²SCAN", "program": "our DFT code", "energy_above_hull_meV_per_atom": 0, "magnetic_order_without_4f_moments": "none"}, "notes_on_the_results": {"notes": ["The conductivity would be 6% higher without four-phonon scattering, and 2% lower in the relaxation-time approximation.", "Our own correction for the longest sound waves, which phono3py's mesh samples poorly, gives 6% of the conductivity.", "By the fitted force constants, the lowest optical mode at Γ is 106 cm⁻¹, moving the atoms mostly perpendicular to c, with 98% of its kinetic energy on Nd; and the lowest mode of the waves that double the cell, at A, is 62 cm⁻¹, moving the atoms mostly perpendicular to c, with 92% of its kinetic energy on Nd.", "A separate calculation of its harmonic spectrum, by frozen waves, found no imaginary mode at its own wavevectors.", "The remaining notes are on the crystal's structure and ground state.", "Learned potentials relaxed some other structures of this formula and put them higher, and DFT didn't calculate them, so one may still be lower."]}, "run_times": {"this_property": ["Drawing of randomly displaced supercells: 1 s on 4 vCPUs (AMD EPYC).", "Our DFT code, r²SCAN single point, 116 runs: from 8 s (20 atoms, 6 k-points) to 33 s (30 atoms, 12 k-points) on 4 vCPUs (AMD EPYC), summing to 31 min.", "Our DFT code, r²SCAN single point, 2 runs (30 atoms, 18 k-points): 14 s each on 16 vCPUs (AMD EPYC).", "Our DFT code, r²SCAN DFPT permittivity and Born charges with their ground state (5 atoms, 144 k-points, 144-point k-mesh for the field's response in a reduced basis, 600-point k-mesh for the sum of the electric susceptibility): 87 s on 4 vCPUs (AMD EPYC).", "phono3py and FourPhonon, phonon Boltzmann transport with three-phonon scattering and randomly sampled four-phonon processes, after a fit of force constants to given forces (5 atoms, 2,601 three-phonon q-points): 2.5 min on 16 vCPUs (AMD EPYC).", "Together these used 3.0 vCPU-hours."]}}